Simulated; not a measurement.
{"formula": "AgCl", "space_group": "Fm-3m", "property": "relaxed structure and ground state", "method": {"name": "r²SCAN", "program": "ABINIT 10.8.3", "in_general": "The crystal is relaxed with density functional theory in ABINIT, a plane-wave PAW code, using r²SCAN, a meta-GGA functional, with spin. DFT starts from a learned potential's guess (PET-MAD or PET-OMat) where that lies near the starting structure, and from the starting structure too where the guess goes far. A few collinear magnetic orders are tried wherever a moment survives, and the relaxation keeps the starting symmetry unless such an order lowers it. All this is at 0 K, for perfectly ordered crystals, without zero-point energy, spin–orbit coupling, a Hubbard U or long-range dispersion forces. ABINIT's PAW files are the JTH set, which was made with PBE."}, "values": {"volume_Å3_per_atom": 21.34, "density_g_per_cm3": 5.58, "formation_energy_eV_per_atom": -0.625, "band_gap_eV": 1.41, "least_direct_gap_eV": 3.5, "magnetic_order": "none"}, "structure": {"cell": {"a": 5.548}, "sites": [["Ag", "4a", 0, 0, 0], ["Cl", "4b", 0.5, 0.5, 0.5]], "relaxed_in": "r²SCAN", "starting_structure": "a measured one from the Crystallography Open Database", "before_relaxation": {"space_group": "Fm-3m", "cell": {"a": 5.546}, "sites": [["Ag", "4a", 0, 0, 0], ["Cl", "4b", 0.5, 0.5, 0.5]]}}, "measured": ["Measured at an unlisted temperature: a = 5.546 Å (Hull and Keen, Physical Review B, 1999; COD 9011666). The relaxed volume is 0.1% larger."], "notes_on_the_results": {"notes": ["Relaxed AgCl: space group Fm-3m, 2 atoms in the primitive cell, 21.34 Å³ per atom, 5.58 g/cm³", "Neighbours: Ag has 6 Cl at 2.77 Å [AgCl₆ octahedron]. Cl has 6 Ag at 2.77 Å. The shortest Ag–Ag distance is 3.92 Å.", "Formation energy: −0.625 eV per atom, from fcc Ag (space group Fm-3m) and Cl₂ molecules.", "Magnetism: no moments survive from a start with parallel spins.", "Band gap (r²SCAN): 1.41 eV, indirect, from L to Γ. The least direct gap is 3.50 eV, at a point near k = (0.11, 0.1, 0). Here k is in the reciprocal axes of the conventional cell."]}, "run_times": {"this_calculation": ["ABINIT, r²SCAN single point, 2 runs (2 atoms): 27 s (432 k-points) and 32 s (5×5×5 k-mesh, spin-polarised, light settings) on 16 vCPUs (AMD EPYC).", "The learned potential PET-OMat, finite-difference Hessian to precondition DFT's relaxation (2 atoms): 8 s on 4 vCPUs (AMD EPYC).", "ABINIT, r²SCAN relaxation (2 atoms, 5×5×5 k-mesh, 3 steps): 58 s on 16 vCPUs (AMD EPYC).", "ABINIT, r²SCAN single point with band energies (2 atoms, 6×6×6 k-mesh, bands at 144 k-points): 60 s on 16 vCPUs (AMD EPYC).", "Together these used 48 vCPU-minutes."]}}